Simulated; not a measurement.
{"material": "amorphous SiO₂/largely crystalline HfO₂ with an oxide layer of 75% Sc and 25% La", "family": "dipole layers between amorphous silica and largely crystalline hafnia", "design": {"dopant": "La", "codopant": "Sc", "share": 75}, "added_cations_1e14_per_cm2": {"La": 1.81, "Sc": 5.44}, "method": "Learned potentials made this structure. NEP89 quenched the two films, and PET-MAD relaxed them, and then, with every mass set to 25 u, melted the middle of the stack at 5000 K, held it at 3200 K for 4.5 ps, cooled it to 1400 K in 9 ps and then to 100 K, and relaxed it. r²SCAN at 500 eV (PAW, Γ point, dipole correction) then relaxed it for up to 12 steps, towards 0.12 eV/Å. Atoms tagged 0 stayed where the potentials put them, and those tagged 2 moved as one body. The undoped stacks' and crystalline oxides' values were calculated beforehand in the DFT code, with the same PAW files. A threshold shift is the vacuum step of a blank, which is the same stack with a layer of HfO₂, less this stack's.", "check_against_measurements": "This method missed its check: for six elements, differences between mean shifts were 0.32 V off, where 0.25 was allowed and predicting no change gives 0.44. That supports a large change's direction, and not its size. The other quantities are unchecked. Measured with Sc alone, in other stacks: −0.05 V for a whole film of its oxide, with fixed charge taken out (Adachi et al., ECS Transactions 11(4), 157, 2007).", "limits": "There is no silicon channel, gate metal or fixed charge, and the layer was put at the interface by hand. The potentials have no explicit long-range electrostatics. PET-MAD's energies favour large dipoles more than r²SCAN's do, so it probably exaggerates differences between layers. The slab's free faces can set its gap. The melt's height is fixed by an assumed volume for each oxide, which the added thickness mostly repeats.", "note": "This is one small glass. Its step scatters from glass to glass by 0.6 to 1.2 V, depending on the layer, so only the mean of many is a prediction. A state's shares are as the DFT code divides it among the atoms, and another division would give other shares.", "zero_of_the_shifts": "The blank only adds HfO₂ to HfO₂, which should shift nothing, yet its vacuum step lies 0.26 ± 0.05 V from that of the stack with no layer, for an unknown cause. So the zero of these shifts is unsure by about that much, and those from the blank were mostly more negative than the measured ones.", "threshold_shift_of_all_cells_V": {"mean": -0.344, "standard_error": 0.061, "cells": 128, "mean_from_the_stack_with_no_layer": -0.079}, "r2SCAN": {"vacuum_step_hafnia_less_silica_eV": -0.715, "slab_gap_eV": 4.18, "highest_filled_state_shares": {"O": 0.95, "Si": 0.0, "Hf": 0.03, "Sc": 0.01, "La": 0.01}, "lowest_empty_state_shares": {"O": 0.39, "Si": 0.0, "Hf": 0.59, "Sc": 0.01, "La": 0.01}, "threshold_shift_V": -0.251, "largest_force_left_eV_per_angstrom": 0.228, "dopants": {"La": {"effective_coordination_number": 5.34, "oxygen_bond_angstrom": 2.388, "share_of_its_oxygens_on_Si": 0.2, "share_of_its_oxygens_on_Hf": 1.0}, "Sc": {"effective_coordination_number": 4.55, "oxygen_bond_angstrom": 2.059, "share_of_its_oxygens_on_Si": 0.74, "share_of_its_oxygens_on_Hf": 0.43}}, "Si_O_Si_bridges": 38, "oxygens_on_one_Si": 20, "O_O_bonds": 0}, "HSE06_on_that_structure": {"vacuum_step_hafnia_less_silica_eV": -0.767, "slab_gap_eV": 5.221}, "structure_from_the_learned_potentials": {"cell_angstrom": [10.5, 10.5, 29.0], "elements": "O Si Si Si O O O Si O O O O O O O Si O O Si Si O O Si O O Si O O Si O Si O Si O Si O O O Si O O O O O Si Si O O O Si O O O O Si O O Si O O O O O Si O Si O Si Si Si O O O O Hf O O O Hf Hf O Hf O Hf Hf O O Hf O O O O Hf O O O O Hf Hf O O O Hf O O Hf O O O O Hf O Hf Hf O O Hf Hf Hf O O O O O O O O O Hf O O Hf Hf Hf Hf O O O O Hf O O O O O O O O O O Sc Sc Sc La Sc O O O Sc La O O O Sc", "tags": "00010101100101010011101101110001011110000001000010010101011110101100010112121211111222221212111212222222112122211212121121221211112122121122211111111111111111111111", "positions_angstrom": [[7.743, 0.365, 5.614], [9.655, 6.299, 8.233], [7.18, 1.645, 6.489], [9.807, 7.819, 10.84], [1.966, 5.513, 5.816], [2.377, 3.295, 9.726], [10.245, 7.582, 7.448], [1.638, 9.566, 10.31], [1.584, 0.697, 10.922], [6.762, 8.245, 5.42], [7.498, 1.3, 8.067], [9.154, 1.727, 12.58], [8.402, 5.485, 7.582], [3.743, 8.757, 15.406], [0.429, 5.288, 8.154], [9.406, 3.092, 11.734], [3.124, 0.401, 6.841], [3.268, 7.054, 7.578], [8.074, 8.729, 16.613], [0.873, 3.946, 13.689], [5.889, 5.212, 11.531], [9.973, 4.476, 5.863], [4.981, 6.523, 11.252], [5.908, 7.837, 11.028], [5.882, 6.712, 7.407], [0.155, 9.24, 14.783], [8.398, 8.136, 11.619], [7.219, 10.003, 10.166], [1.796, 0.036, 7.71], [5.55, 1.588, 6.29], [4.544, 6.226, 8.165], [0.088, 6.979, 11.969], [3.195, 3.532, 8.257], [9.298, 6.771, 9.71], [6.747, 4.047, 12.231], [0.414, 3.957, 15.276], [0.048, 9.114, 10.224], [1.057, 1.199, 8.605], [6.973, 10.341, 8.616], [4.412, 6.795, 5.28], [4.245, 4.676, 7.783], [9.366, 8.758, 5.428], [4.045, 2.17, 8.366], [1.68, 5.366, 13.735], [7.913, 9.271, 6.009], [8.308, 4.665, 6.185], [7.144, 5.593, 5.381], [2.264, 9.379, 8.756], [5.05, 0.671, 14.626], [2.872, 6.86, 6.001], [5.365, 10.351, 8.258], [4.406, 6.316, 9.75], [7.734, 9.245, 7.657], [2.293, 8.768, 11.506], [6.051, 6.814, 5.795], [10.435, 2.733, 10.518], [7.751, 3.126, 6.159], [6.989, 8.944, 11.392], [7.744, 9.26, 18.174], [2.326, 10.26, 17.339], [2.818, 6.237, 16.309], [1.903, 3.441, 7.245], [7.389, 4.677, 13.611], [0.908, 4.65, 6.722], [10.064, 4.26, 12.702], [3.864, 7.492, 16.44], [0.64, 10.018, 6.739], [0.274, 8.526, 6.248], [4.538, 0.976, 7.408], [1.295, 2.083, 9.941], [1.712, 7.989, 5.61], [6.534, 9.718, 12.723], [3.896, 6.738, 12.399], [2.315, 5.807, 21.898], [0.137, 2.248, 19.573], [10.288, 2.312, 21.692], [7.774, 7.141, 16.74], [2.316, 9.308, 21.901], [7.441, 2.236, 19.526], [4.209, 6.488, 19.677], [5.228, 5.559, 18.324], [6.861, 5.689, 15.422], [3.739, 10.374, 19.594], [3.782, 9.306, 23.299], [6.446, 0.563, 22.197], [7.562, 2.314, 21.9], [5.034, 5.812, 21.715], [6.446, 7.561, 22.197], [0.892, 4.073, 20.127], [5.077, 0.56, 23.671], [0.129, 9.2, 18.573], [7.892, 4.063, 23.716], [9.132, 9.23, 19.699], [6.736, 4.006, 20.111], [7.067, 2.038, 17.64], [7.559, 9.313, 21.902], [7.025, 7.169, 13.921], [3.782, 2.306, 23.299], [9.039, 2.312, 23.28], [10.331, 7.562, 23.646], [7.89, 0.564, 23.714], [10.287, 5.811, 21.692], [3.781, 5.806, 23.297], [5.034, 9.312, 21.716], [2.725, 5.412, 18.834], [3.116, 1.477, 18.314], [2.634, 7.556, 23.715], [9.069, 0.854, 19.708], [2.634, 4.057, 23.715], [5.077, 7.558, 23.672], [1.202, 0.557, 22.18], [3.886, 8.005, 18.072], [0.713, 5.92, 19.407], [1.202, 4.056, 22.177], [4.273, 3.025, 18.666], [2.633, 0.556, 23.72], [3.884, 4.384, 17.329], [9.039, 5.81, 23.279], [0.704, 6.011, 15.634], [7.957, 4.604, 16.679], [10.332, 4.058, 23.648], [7.364, 1.995, 15.066], [10.329, 0.561, 23.647], [5.077, 4.06, 23.673], [9.432, 6.24, 14.797], [5.035, 2.313, 21.716], [6.45, 0.497, 20.07], [3.486, 2.196, 16.358], [2.014, 9.354, 19.092], [5.288, 6.949, 15.879], [2.316, 2.305, 21.901], [5.488, 9.655, 19.002], [1.201, 7.558, 22.177], [9.038, 9.311, 23.279], [5.657, 1.936, 16.198], [7.561, 5.812, 21.9], [1.291, 2.34, 17.989], [9.366, 7.17, 19.692], [7.892, 7.561, 23.714], [6.446, 4.062, 22.198], [10.287, 9.311, 21.692], [1.413, 2.516, 13.237], [1.362, 0.602, 20.027], [9.078, 3.333, 18.84], [0.168, 5.819, 17.547], [5.378, 4.093, 15.975], [4.985, 0.36, 17.436], [1.098, 7.882, 14.688], [9.59, 9.102, 16.029], [1.215, 0.046, 14.778], [8.711, 6.325, 13.073], [5.781, 8.662, 14.471], [0.456, 0.764, 12.889], [7.725, 5.723, 18.785], [3.135, 0.222, 15.551], [5.936, 7.699, 19.907], [8.055, 3.822, 11.23], [7.01, 9.491, 15.681], [2.007, 7.224, 12.789], [9.105, 2.774, 16.425], [9.95, 9.592, 13.377], [6.025, 2.648, 12.44], [1.877, 7.515, 20.042], [6.733, 1.143, 13.432]]}, "structure_after_r2SCAN": {"cell_angstrom": [10.5, 10.5, 29.0], "elements": "O Si Si Si O O O Si O O O O O O O Si O O Si Si O O Si O O Si O O Si O Si O Si O Si O O O Si O O O O O Si Si O O O Si O O O O Si O O Si O O O O O Si O Si O Si Si Si O O O O Hf O O O Hf Hf O Hf O Hf Hf O O Hf O O O O Hf O O O O Hf Hf O O O Hf O O Hf O O O O Hf O Hf Hf O O Hf Hf Hf O O O O O O O O O Hf O O Hf Hf Hf Hf O O O O Hf O O O O O O O O O O Sc Sc Sc La Sc O O O Sc La O O O Sc", "tags": "00010101100101010011101101110001011110000001000010010101011110101100010112121211111222221212111212222222112122211212121121221211112122121122211111111111111111111111", "positions_angstrom": [[7.743, 0.365, 5.614], [9.655, 6.299, 8.233], [7.18, 1.645, 6.489], [9.929, 7.829, 10.828], [1.966, 5.513, 5.816], [2.422, 3.321, 9.724], [10.245, 7.582, 7.448], [1.735, 9.589, 10.315], [1.725, 0.725, 10.892], [6.762, 8.245, 5.42], [7.498, 1.3, 8.067], [9.444, 1.748, 12.688], [8.402, 5.485, 7.582], [4.211, 8.928, 15.48], [0.429, 5.288, 8.154], [9.662, 3.14, 11.869], [3.124, 0.401, 6.841], [3.268, 7.054, 7.578], [8.696, 8.848, 16.662], [1.318, 3.994, 13.696], [6.176, 5.322, 11.518], [9.973, 4.476, 5.863], [5.202, 6.58, 11.223], [6.071, 7.93, 11.016], [5.882, 6.712, 7.407], [0.69, 9.286, 14.795], [8.571, 8.223, 11.637], [7.303, 10.067, 10.159], [1.796, 0.036, 7.71], [5.55, 1.588, 6.29], [4.544, 6.226, 8.165], [0.266, 7.004, 11.925], [3.195, 3.532, 8.257], [9.352, 6.796, 9.713], [7.016, 4.196, 12.305], [1.08, 4.023, 15.336], [0.157, 9.138, 10.236], [1.057, 1.199, 8.605], [6.973, 10.341, 8.616], [4.412, 6.795, 5.28], [4.245, 4.676, 7.783], [9.366, 8.758, 5.428], [4.045, 2.17, 8.366], [2.064, 5.423, 13.628], [7.913, 9.271, 6.009], [8.308, 4.665, 6.185], [7.144, 5.593, 5.381], [2.264, 9.379, 8.756], [5.621, 0.719, 14.761], [2.872, 6.86, 6.001], [5.365, 10.351, 8.258], [4.551, 6.338, 9.748], [7.734, 9.245, 7.657], [2.477, 8.841, 11.48], [6.051, 6.814, 5.795], [10.564, 2.76, 10.57], [7.751, 3.126, 6.159], [7.157, 9.021, 11.414], [8.543, 9.391, 18.243], [3.074, 10.508, 17.421], [3.274, 6.39, 16.307], [1.903, 3.441, 7.245], [7.656, 4.871, 13.662], [0.908, 4.65, 6.722], [10.388, 4.23, 12.865], [4.317, 7.628, 16.468], [0.64, 10.018, 6.739], [0.274, 8.526, 6.248], [4.538, 0.976, 7.408], [1.367, 2.086, 9.933], [1.712, 7.989, 5.61], [6.804, 9.825, 12.753], [4.115, 6.771, 12.355], [3.282, 5.974, 21.897], [1.115, 2.463, 19.542], [11.255, 2.478, 21.691], [8.254, 7.301, 16.786], [3.283, 9.474, 21.9], [8.401, 2.352, 19.458], [4.923, 6.604, 19.679], [5.864, 5.608, 18.389], [7.215, 5.791, 15.527], [4.601, 10.349, 19.7], [4.749, 9.473, 23.298], [7.413, 0.73, 22.196], [8.528, 2.481, 21.898], [6.0, 5.979, 21.713], [7.413, 7.728, 22.196], [1.599, 4.286, 20.182], [6.044, 0.727, 23.67], [0.963, 9.341, 18.594], [8.859, 4.23, 23.714], [9.983, 9.425, 19.743], [7.76, 4.126, 20.1], [7.897, 2.042, 17.613], [8.526, 9.48, 21.901], [7.474, 7.36, 14.068], [4.748, 2.472, 23.298], [10.005, 2.478, 23.278], [11.298, 7.728, 23.645], [8.857, 0.731, 23.713], [11.254, 5.977, 21.69], [4.748, 5.973, 23.295], [6.0, 9.478, 21.714], [3.404, 5.53, 18.899], [4.084, 1.479, 18.483], [3.6, 7.722, 23.714], [10.027, 1.007, 19.79], [3.601, 4.223, 23.713], [6.044, 7.724, 23.671], [2.169, 0.723, 22.178], [4.397, 8.079, 18.104], [1.381, 6.117, 19.444], [2.169, 4.223, 22.176], [5.436, 2.96, 18.462], [3.6, 0.723, 23.718], [4.374, 4.31, 17.482], [10.005, 5.977, 23.278], [1.233, 6.093, 15.67], [8.377, 4.743, 16.752], [11.299, 4.225, 23.646], [7.796, 2.246, 15.006], [11.296, 0.728, 23.646], [6.044, 4.227, 23.672], [9.932, 6.262, 14.864], [6.001, 2.48, 21.715], [7.395, 0.644, 20.089], [4.163, 2.216, 16.402], [2.846, 9.438, 19.096], [5.769, 7.147, 15.97], [3.283, 2.472, 21.9], [6.403, 9.767, 19.115], [2.168, 7.724, 22.176], [10.004, 9.478, 23.278], [6.284, 2.066, 16.335], [8.528, 5.978, 21.899], [2.652, 2.918, 18.27], [10.122, 7.361, 19.771], [8.859, 7.728, 23.712], [7.413, 4.229, 22.196], [11.254, 9.478, 21.691], [1.802, 2.549, 13.216], [2.332, 0.816, 19.975], [10.048, 3.294, 18.601], [0.73, 5.949, 17.599], [5.796, 4.256, 15.996], [5.801, 0.409, 17.566], [1.604, 7.932, 14.627], [10.23, 9.098, 16.102], [1.687, 0.122, 14.796], [9.05, 6.485, 13.211], [6.292, 8.899, 14.659], [0.804, 0.81, 12.92], [8.393, 5.976, 18.788], [3.655, 0.421, 15.546], [6.718, 7.798, 19.85], [8.346, 3.916, 11.36], [7.688, 9.697, 15.752], [2.25, 7.25, 12.704], [9.597, 2.984, 16.253], [10.389, 9.615, 13.436], [6.303, 2.79, 12.523], [2.615, 7.644, 20.086], [7.12, 1.286, 13.443]]}, "run_times": ["melt and quench of 2 cells with the learned potential PET-MAD, 64 runs (164 atoms): 1,986 to 5,424 s each on 4 vCPUs (AMD EPYC, Intel Xeon).", "r²SCAN relaxation, 128 runs (164 atoms): 110 to 802 s each on 16 vCPUs (AMD EPYC, Intel Xeon).", "HSE06 single point, 4 runs (164 atoms): 373 to 626 s each on 16 vCPUs (AMD EPYC, Intel Xeon)."]}